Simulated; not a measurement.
{"formula": "Ca(O2)Cl2", "space_group": "C2/m", "property": "relaxed structure and formation energy", "method": {"name": "r²SCAN+rVV10", "program": "dft", "known_error": "On layered crystals in our tests, it missed measured formation enthalpies by 0.08 eV per atom and volumes by 1.9% on average. Its competing phases and elements may have used any of our builds. Put on one zero, their energies agreed within 0.13 meV per atom in nine of ten, but about one magnetic run in fifty ended in another state."}, "notes": ["A learned potential took the relaxation's first steps, and DFT finished it. No distortion of lower symmetry was looked for, except any that an order of spins or orbitals brings, so the crystal may be unstable against one.", "The hull is built from a list of measured and predicted phases of these elements, in the same method. Most of those were relaxed by a learned potential and then loosely by DFT, which in a few left the potential's cell as it was.", "The formation energy is relative to fcc Ca, Cl₂ molecules and O₂ molecules.", "Our list of phases has no other structure of this formula, so none was compared.", "Its gap is called direct or indirect in the zone of the magnetic cell, which is twice as large as the crystal's primitive cell and folds its bands.", "Where the moments lie on non-metals, the gap in r²SCAN+rVV10 can be far narrower than a hybrid functional's.", "r²SCAN+rVV10 can choose the wrong magnetic order, or give one to a crystal that really has none."], "structure": {"cell": {"a": 7.042, "b": 4.076, "c": 8.299, "beta": 98.73}, "sites": [["Ca", "2a", 0, 0, 0], ["Cl", "4i", 0.364, 0, 0.1711], ["O", "4i", 0.0776, 0, 0.4776]], "relaxed_in": "r²SCAN+rVV10", "before_relaxation": {"source": "a calculated one from the Alexandria database", "space_group": "C2/m", "cell": {"a": 7.16, "b": 4.126, "c": 9.528, "beta": 94.39}, "sites": [["Ca", "2a", 0, 0, 0], ["Cl", "4i", 0.3481, 0, 0.1475], ["O", "4i", 0.0599, 0, 0.4568]]}}, "values": {"formation_energy_eV_per_atom": -1.687, "energy_above_hull_meV_per_atom": 25, "cohesive_energy_eV_per_atom": 3.79, "band_gap_eV": 3.16, "gap_is_direct": false, "least_direct_gap_eV": 3.19, "density_g_per_cm3": 2.02, "volume_Å3_per_atom": 23.54, "magnetic_order": "antiferromagnetic", "kind_of_order_is_decided_in_this_method": true, "net_moment_μB_per_formula_unit": 0.0, "dimensions_of_bonding": 2, "is_polar": false, "nearest_neighbours_Å": {"O–O": 1.21, "Ca–Cl": 2.74}, "neighbours": {"Ca": "6 Cl at 2.74 Å [CaCl₆ octahedron, angles 84 to 96°]", "Cl": "3 Ca at 2.74 Å", "O": "1 O at 1.21 Å"}, "lowest_mixture_of_other_formulas": [{"formula": "CaCl2", "space_group": "Pbca", "share_of_atoms": 0.6, "formation_energy_eV_per_atom": -2.808, "structure_is_by_analogy": true}, {"formula": "O2", "space_group": "C2/m", "share_of_atoms": 0.4, "formation_energy_eV_per_atom": -0.068, "structure_is_from": "the Materials Project"}], "energy_above_that_mixture_meV_per_atom": 25}, "measured": ["Measured on Ca(OCl)2 (phase not stated): density 2.4 g/cm³ (298 K).", "Measured on Ca(ClO)2 (phase not stated): density 2.35 g/cm³ (298 K).", "Measured on Ca(OCl)2 (phase not stated): formation enthalpy -178.6 kcal/mol (298 K).", "Measured on Ca(OCl)2 (phase not stated): formation enthalpy -178.6 kcal/mol, or -1.549 eV/atom (298 K).", "Measured on CaCl2O2 (Ccce): volume 10.39 Å³/atom (diffraction)."], "notes_on_the_results": {"notes": ["Through its 6 Cl, Ca shares edges with 6 Ca. That count leaves out O.", "The strongest bonds, judged by their lengths, form layers and separate O₂ groups, and the shortest contact between those is O–O at 3.15 Å. That joins two of one kind of part, and not parts of different kinds.", "The CaCl₂ in the mixture lies 10 meV per atom below a measured form, which is in space group Pnnm (COD 1011280)."]}, "run_times": {"relaxation_and_ground_state": ["The learned potential PET-MAD, first guess at the structure, which DFT may not use (5 atoms): 16 s on 4 vCPUs (Intel Xeon).", "r²SCAN+rVV10 single point, 17 runs: from 6 s (5 atoms, 50 k-points, light settings) to 19 s (10 atoms, 64 k-points, spin-polarised, light settings) on 4 vCPUs (Intel Xeon), summing to 3.2 min.", "r²SCAN+rVV10 single point, 2 runs (10 atoms, spin-polarised, light settings): 4 s (72 k-points) and 4 s (80 k-points) on 16 vCPUs.", "r²SCAN+rVV10 relaxation (5 atoms, 72 k-points, spin-polarised, 8 steps): 25 s on 4 vCPUs (Intel Xeon).", "r²SCAN+rVV10 relaxation, 6 runs (spin-polarised): from 4 s (5 atoms, 100 k-points, 2 steps) to 12 s (5 atoms, 360 k-points, 2 steps) on 16 vCPUs (Intel Xeon), summing to 57 s.", "r²SCAN+rVV10 single point with band energies, 2 runs (10 atoms, 180 k-points, spin-polarised): 13 s (bands at 101 k-points) and 16 s (bands at 50 k-points) on 16 vCPUs (Intel Xeon).", "Together these used 41 vCPU-minutes."]}}